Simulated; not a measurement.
{"formula": "Cd2(SO4)(OH)2", "space_group": "C2/c", "property": "relaxed structure and formation energy", "method": {"name": "r²SCAN", "program": "dft", "known_error": "On oxides and halides in our tests, it missed measured formation enthalpies by 0.07 eV per atom and volumes by 1% on average. Its competing phases and elements may have used any of our builds. Put on one zero, their energies agreed within 0.13 meV per atom in nine of ten, but about one magnetic run in fifty ended in another state."}, "notes": ["A learned potential took the relaxation's first steps, and DFT finished it. No distortion of lower symmetry was looked for, except any that an order of spins or orbitals brings, so the crystal may be unstable against one.", "The hull is built from a list of measured and predicted phases of these elements, in the same method. Most of those were relaxed by a learned potential and then loosely by DFT, which in a few left the potential's cell as it was.", "A label such as O1 counts that element's sites, in the structure's order.", "The formation energy is relative to hcp Cd, H₂ molecules, orthorhombic S₈ and O₂ molecules.", "The gap in r²SCAN is typically 20 to 30% too narrow, by our tests."], "values": {"formation_energy_eV_per_atom": -1.396, "energy_above_hull_meV_per_atom": 0, "cohesive_energy_eV_per_atom": 3.83, "band_gap_eV": 3.37, "gap_is_direct": false, "least_direct_gap_eV": 3.56, "density_g_per_cm3": 4.52, "volume_Å3_per_atom": 11.84, "magnetic_order": "none", "dimensions_of_bonding": 3, "is_polar": false, "nearest_neighbours_Å": {"H–O": 0.97, "S–O": 1.48, "Cd–O": 2.2}, "neighbours": {"Cd": "6 O at 2.20 to 2.41 Å", "H": "1 O at 0.97 Å, facing 1 O at 1.93 Å (O–H···O 148°)", "S": "4 O (2 at 1.48 and 2 at 1.49 Å)", "O1": "1 S at 1.48 Å and 1 Cd at 2.37 Å (S–O–Cd 131°)", "O2": "1 S at 1.49 Å and 2 Cd at 2.40 and 2.41 Å", "O3": "1 H at 0.97 Å and 3 Cd (1 at 2.20, 1 at 2.22 and 1 at 2.29 Å)"}, "shortest_distances_of_other_pairs_Å": {"Cd–Cd": 3.39}, "lowest_mixture_of_other_formulas": [{"formula": "CdSO4·H2O", "space_group": "P2_1/c", "share_of_atoms": 0.545, "formation_energy_eV_per_atom": -1.388, "structure_is_from": "the Materials Project"}, {"formula": "Cd3O2(SO4)", "space_group": "P-1", "share_of_atoms": 0.303, "formation_energy_eV_per_atom": -1.424, "structure_is_from": "OQMD"}, {"formula": "Cd(OH)2", "space_group": "Cm", "share_of_atoms": 0.151, "formation_energy_eV_per_atom": -1.159, "structure_is_from": "the Materials Project"}], "energy_above_that_mixture_meV_per_atom": -32}, "measured": ["Measured: density 4.56 g/cm³ (β)."], "structure": {"cell": {"a": 11.602, "b": 7.753, "c": 6.485, "beta": 116.74}, "sites": [["Cd", "8f", 0.2487, 0.0974, 0.1866], ["H", "8f", 0.0904, 0.1398, 0.6931], ["S", "4e", 0, 0.3132, 0.25], ["O", "8f", 0.0417, 0.2056, 0.108], ["O", "8f", 0.1093, 0.4248, 0.4058], ["O", "8f", 0.1816, 0.1335, 0.7995]], "relaxed_in": "r²SCAN", "before_relaxation": {"source": "a calculated one from the Materials Project", "space_group": "C2/c", "cell": {"a": 11.57, "b": 7.724, "c": 6.471, "beta": 116.88}, "sites": [["Cd", "8f", 0.2486, 0.098, 0.1874], ["H", "8f", 0.0886, 0.14, 0.689], ["S", "4e", 0, 0.3123, 0.25], ["O", "8f", 0.0403, 0.2047, 0.1067], ["O", "8f", 0.1097, 0.4234, 0.4043], ["O", "8f", 0.1801, 0.1332, 0.7987]]}}, "notes_on_the_results": {"notes": ["Through its 6 O, Cd shares edges with 3 Cd, and corners with 2 Cd (Cd–O–Cd 127°) and 3 S. Through its 4 O, S shares corners with 6 Cd.", "Another structure of this formula, one from the Materials Project in space group P2_1/c, is level with the crystal, and has nearly the same volume.", "The relaxed crystal is itself among the listed phases, one from the Materials Project, and the Materials Project or the COD lists a sample in its space group.", "No moments survive from a start with parallel spins.", "The band gap is indirect, from a point near k = (0.89, 0, −0.51) to Γ. The least direct gap lies at Γ. Here k is in the reciprocal axes of the conventional cell."]}, "run_times": {"relaxation_and_ground_state": ["r²SCAN single point (22 atoms, 36 k-points, spin-polarised): 14 s on 4 vCPUs (AMD EPYC).", "r²SCAN single point (22 atoms, 150 k-points): 10 s on 16 vCPUs (AMD EPYC).", "r²SCAN relaxation (22 atoms, 36 k-points, 6 steps): 10 s on 16 vCPUs (AMD EPYC).", "r²SCAN single point with band energies, 2 runs (22 atoms, 36 k-points): 8 s (bands at 30 k-points) and 11 s (bands at 86 k-points) on 16 vCPUs (AMD EPYC).", "r²SCAN single point with band energies (22 atoms, 36 k-points, bands at 20 k-points): 18 s on 4 vCPUs (AMD EPYC).", "Together these used 13 vCPU-minutes."]}}